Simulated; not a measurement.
{"formula": "Co2As2O5", "space_group": "P-1", "property": "electric field gradients and quadrupole couplings", "method": {"name": "r²SCAN+U (U = 2.3 eV on Co)", "program": "dft", "known_error": "In our tests on 74 crystals, none a known magnet or with a U, 83 quadrupole couplings lay typically 10% from the measured ones, but small ones can be far off, and in four salts with nearly degenerate d orbitals Fe's Mössbauer splittings were mostly 1.6 to 3 times too large."}, "notes": ["The gradients are for atoms at rest. Vzz is the tensor's principal value of largest size. A coupling is the size of eQVzz/h, for the isotope's tabulated quadrupole moment Q (Stone, IAEA, INDC(NDS)-0833, 2021). A site's number counts its element's sites in the structure's order.", "The gradients are those of the magnetic state, whose order, uneven filling of the orbitals or slight distortion can give a site a gradient or an asymmetry that the structure's symmetry forbids. Where it makes a site's atoms differ, the largest is given. An NQR line leaves out the hyperfine field of that order, which would split it.", "The remaining notes are on the crystal's structure and ground state.", "In our tests on oxides, the gap in r²SCAN with a U missed measured ones by 0.5 eV on average, and was about as often too wide as too narrow.", "r²SCAN+U can choose the wrong magnetic order, or give one to a crystal that really has none."], "caution": "Some of these results are doubtful; see the notes after them.", "values": {"sites": {"Co1": {"Vzz_1e21_V_per_m2": -8.6, "asymmetry": 0.99, "isotope": "59Co", "quadrupole_coupling_size_MHz": 87.4, "highest_NQR_line_MHz": 16.7}, "Co2": {"Vzz_1e21_V_per_m2": -7.94, "asymmetry": 0.73, "isotope": "59Co", "quadrupole_coupling_size_MHz": 80.6, "highest_NQR_line_MHz": 16.3}, "Co3": {"Vzz_1e21_V_per_m2": 9.9, "asymmetry": 0.08, "isotope": "59Co", "quadrupole_coupling_size_MHz": 101, "highest_NQR_line_MHz": 21.5}, "Co4": {"Vzz_1e21_V_per_m2": -9.62, "asymmetry": 0.62, "isotope": "59Co", "quadrupole_coupling_size_MHz": 97.7, "highest_NQR_line_MHz": 20.1}, "As1": {"Vzz_1e21_V_per_m2": -25.6, "asymmetry": 0.06, "Vzz_axis": "at 61° to its shortest bond (to O)", "isotope": "75As", "quadrupole_coupling_size_MHz": 193, "highest_NQR_line_MHz": 96.3}, "As2": {"Vzz_1e21_V_per_m2": -27.0, "asymmetry": 0.04, "Vzz_axis": "at 57° to its shortest bond (to O)", "isotope": "75As", "quadrupole_coupling_size_MHz": 203, "highest_NQR_line_MHz": 102}, "As3": {"Vzz_1e21_V_per_m2": -26.3, "asymmetry": 0.06, "Vzz_axis": "at 68° to its shortest bond (to O)", "isotope": "75As", "quadrupole_coupling_size_MHz": 197, "highest_NQR_line_MHz": 98.8}, "As4": {"Vzz_1e21_V_per_m2": -29.2, "asymmetry": 0.49, "Vzz_axis": "at 53° to its shortest bond (to O)", "isotope": "75As", "quadrupole_coupling_size_MHz": 220, "highest_NQR_line_MHz": 114}, "O1": {"Vzz_1e21_V_per_m2": 9.59, "asymmetry": 0.45, "isotope": "17O", "quadrupole_coupling_size_MHz": 5.94, "highest_NQR_line_MHz": 1.72}, "O2": {"Vzz_1e21_V_per_m2": 8.34, "asymmetry": 0.11, "isotope": "17O", "quadrupole_coupling_size_MHz": 5.16, "highest_NQR_line_MHz": 1.55}, "O3": {"Vzz_1e21_V_per_m2": 10.0, "asymmetry": 0.8, "isotope": "17O", "quadrupole_coupling_size_MHz": 6.19, "highest_NQR_line_MHz": 1.69}, "O4": {"Vzz_1e21_V_per_m2": 8.94, "asymmetry": 0.21, "isotope": "17O", "quadrupole_coupling_size_MHz": 5.54, "highest_NQR_line_MHz": 1.65}, "O5": {"Vzz_1e21_V_per_m2": 11.6, "asymmetry": 0.81, "isotope": "17O", "quadrupole_coupling_size_MHz": 7.18, "highest_NQR_line_MHz": 1.96}, "O6": {"Vzz_1e21_V_per_m2": 8.9, "asymmetry": 0.51, "isotope": "17O", "quadrupole_coupling_size_MHz": 5.51, "highest_NQR_line_MHz": 1.58}, "O7": {"Vzz_1e21_V_per_m2": 8.99, "asymmetry": 0.21, "isotope": "17O", "quadrupole_coupling_size_MHz": 5.56, "highest_NQR_line_MHz": 1.65}, "O8": {"Vzz_1e21_V_per_m2": 8.03, "asymmetry": 0.18, "isotope": "17O", "quadrupole_coupling_size_MHz": 4.97, "highest_NQR_line_MHz": 1.48}, "O9": {"Vzz_1e21_V_per_m2": 9.21, "asymmetry": 0.38, "isotope": "17O", "quadrupole_coupling_size_MHz": 5.7, "highest_NQR_line_MHz": 1.67}, "O10": {"Vzz_1e21_V_per_m2": 12.7, "asymmetry": 0.41, "isotope": "17O", "quadrupole_coupling_size_MHz": 7.85, "highest_NQR_line_MHz": 2.28}}}, "structure": {"cell": {"a": 6.265, "b": 9.307, "c": 9.311, "alpha": 65.97, "beta": 78.62, "gamma": 81.98}, "sites": [["Co", "2i", 0.1023, 0.1567, 0.4135], ["Co", "2i", 0.1755, 0.5428, 0.734], ["Co", "2i", 0.3584, 0.3681, 0.0579], ["Co", "2i", 0.4021, 0.8458, 0.6089], ["As", "2i", 0.1131, 0.7476, 0.9642], ["As", "2i", 0.2373, 0.1696, 0.7208], ["As", "2i", 0.2732, 0.9874, 0.2251], ["As", "2i", 0.2851, 0.4908, 0.3906], ["O", "2i", 0.0887, 0.3873, 0.3678], ["O", "2i", 0.1161, 0.7574, 0.7667], ["O", "2i", 0.1267, 0.358, 0.9433], ["O", "2i", 0.1901, 0.9067, 0.4366], ["O", "2i", 0.2749, 0.3781, 0.6086], ["O", "2i", 0.3218, 0.5941, 0.0252], ["O", "2i", 0.3225, 0.0916, 0.571], ["O", "2i", 0.3749, 0.156, 0.2351], ["O", "2i", 0.4778, 0.6106, 0.6671], ["O", "2i", 0.4827, 0.1259, 0.8047]], "relaxed_in": "r²SCAN+U (U = 2.3 eV on Co)", "starting_structure": "a calculated one from the Materials Project"}, "ground_state": {"method": "r²SCAN+U", "program": "dft", "energy_above_hull_meV_per_atom": 0, "magnetic_order": "ferrimagnetic", "kind_of_order_is_decided_in_this_method": false}, "notes_on_the_results": {"notes": ["By Löwdin's projections, As2's p orbital along the axis of Vzz holds 1.00 electrons, and the two across it 0.58 each on average; As3's p orbital along the axis of Vzz holds 1.00 electrons, and the two across it 0.59 each on average; As4's p orbital along the axis of Vzz holds 1.01 electrons, and the two across it 0.58 each on average. These counts move charge from anions to cations, so they compare only between sites with like neighbours, and to about 0.03 electron. In our tests such counts followed large changes of a gradient, but not always those of about 10%.", "Where the asymmetry is near 1, Vzz's sign and axis say little.", "The remaining notes are on the crystal's structure and ground state.", "The magnetic order is undecided, since the lowest states are too close to rank with confidence.", "The gap depends on the order: in r²SCAN+U and on the same k-points, another state, with opposed spins and no net moment, has a gap that is 0.12 eV wider.", "The electrons with a U may settle in several states, and this is the lowest that a search found in this cell."]}, "run_times": {"this_property": ["r²SCAN+U single point with electric field gradients (36 atoms, 96 k-points, spin-polarised): 3.1 min on 16 vCPUs (AMD EPYC).", "r²SCAN+U single point (36 atoms, 96 k-points, spin-polarised): 3.6 min on 16 vCPUs (AMD EPYC).", "Together these used 1.8 vCPU-hours."]}}